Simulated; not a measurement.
{"material": "amorphous As₂₇Se₇₃", "family": "infrared chalcogenide glasses", "design": {"base": "Se", "second": "As", "second_percent": 27, "third": null, "third_percent": 0, "fourth": null, "fourth_percent": 0}, "nominal_atomic_percent": {"As": 27.0, "Se": 73.0}, "method": "One cell of this glass, which learned potentials quenched from the melt and DFT then relaxed. One cell's values scatter about the glass's. The melts were cooled under a load, which was chosen to bring six trial glasses near their measured densities. So fast a quench leaves more disorder than a real glass has, and the composition may really crystallise or unmix. VASP then calculated the cells in r²SCAN+rVV10 at one k-point, without spin. A cell counts as relaxed if no force is over 0.15 eV/Å. A learned potential proposes how the ions follow a strain or a field, and directions in which it slides are pinned. That can leave one cell's modulus a fifth too high. The moduli are Voigt's averages, an upper bound. Neighbours are counted within 0.4 Å of the sum of their covalent radii but not across four-membered rings, and their means are over the atoms. The mean bond length averages each kind of bond's median. The formation energy is from the elements' crystals and molecules, whose runs had their own cutoff and k-meshes, with no correction. The electrons' responses are plain r²SCAN's. The spectrum is of independent electrons on a finer mesh, with the empty bands raised by HSE06's shift. Tauc's line is fitted where α is 100,000 to 400,000 per cm. The index is at 1550 nm, from that spectrum alone. The index leaves out the defects' absorption, below the Tauc gap or under 0.25 eV in r²SCAN. A nearly gapless cell's index can be a fifth from the others'.", "check_against_measurements": {"summary": "Against measurements on chalcogenide films and glasses, this method's mean error, and its root-mean-square error in a change, were: density 3% low and 4% (32 cases, and 1 with no value); Young's modulus 14% low and 20% (32 cases); index 7% high and 11% (18 cases); dielectric constant κ 4% high and 24% (8 cases, and 2 with no value); Tauc gap 22% low and 29% (27 cases). Over amorphous materials of all sorts, they were 1% high and 2% for 50 bond lengths, and 1% high and 13% for 53 coordination numbers. Between like materials the Tauc gap did no better than predicting no change. There were too few cases to judge dielectric constant κ. No formation energy or thermal conductivity was compared.", "properties": {"density": {"bar": "met", "least_change_taken_as_resolved": "10%"}, "Young's modulus": {"bar": "missed, with an error in a change of 20%, against a bar of 13% and 44% for predicting no change", "least_change_taken_as_resolved": "22%"}, "refractive index": {"bar": "missed, with an error in a change of 11%, against a bar of 3.5% and 22% for predicting no change", "least_change_taken_as_resolved": "13%"}, "mean bond length": {"bar": "missed, with an error in a change of 2.7% among films, against a bar of 2% and 22% for predicting no change", "least_change_taken_as_resolved": "4%"}, "mean coordination number": {"bar": "missed, with an error in a change of 13% (15% among films), against a bar of 10% and 69% for predicting no change", "least_change_taken_as_resolved": "17%"}}, "failed": {"Tauc gap, between like materials": "an error in a change of 29%, against a bar of 9% and 24% for predicting no change"}}, "atoms_in_the_cell": {"As": 26, "Se": 71}, "density_g_per_cm3": 4.438, "youngs_modulus_gpa": 16.582, "mean_coordination": 2.247, "mean_bond_length_angstrom": 2.409, "formation_energy_ev_per_atom": 0.006, "bulk_modulus_gpa": 13.486, "shear_modulus_gpa": 6.402, "failures": [], "structure_from_the_learned_potential": {"cubic_cell_side_angstrom": 14.142, "positions_angstrom": {"As": [[4.884, 7.913, 4.453], [6.948, 5.285, 6.498], [5.385, 1.099, 1.43], [3.748, 3.778, 3.443], [13.813, 4.158, 8.544], [6.914, 5.355, 13.599], [1.987, 0.387, 11.615], [9.83, 6.388, 8.672], [2.948, 1.777, 7.895], [10.705, 5.209, 13.575], [10.881, 13.231, 13.005], [6.057, 10.142, 0.714], [0.172, 6.212, 13.116], [2.955, 9.036, 7.826], [13.502, 2.812, 12.024], [9.658, 11.358, 9.591], [5.565, 8.144, 11.857], [6.301, 1.069, 7.24], [10.809, 1.077, 10.162], [2.514, 12.503, 8.654], [4.794, 3.444, 11.675], [10.779, 11.34, 3.323], [13.832, 0.614, 4.132], [8.265, 8.432, 2.883], [13.178, 4.044, 5.036], [9.976, 12.876, 6.122]], "Se": [[5.633, 7.892, 1.04], [1.547, 14.061, 7.159], [1.559, 8.788, 11.226], [13.375, 2.449, 6.842], [11.727, 10.997, 13.534], [11.966, 12.082, 9.596], [2.557, 9.163, 13.344], [0.287, 2.839, 3.364], [12.009, 11.79, 5.418], [11.061, 1.647, 1.496], [10.265, 9.128, 4.168], [1.17, 10.643, 7.77], [4.471, 1.767, 5.93], [4.816, 6.343, 6.389], [8.759, 12.429, 4.107], [12.293, 5.958, 11.83], [3.322, 13.034, 12.946], [6.198, 10.379, 12.454], [8.069, 2.019, 5.766], [13.833, 9.187, 1.714], [1.034, 10.509, 0.325], [6.76, 4.123, 8.623], [10.063, 9.531, 12.74], [10.201, 5.853, 4.271], [5.987, 12.953, 6.28], [7.63, 6.923, 11.864], [8.471, 10.269, 1.348], [5.964, 8.592, 9.497], [10.619, 9.252, 10.43], [6.755, 11.368, 7.778], [0.573, 7.07, 6.81], [7.174, 2.208, 3.595], [1.277, 8.765, 3.47], [14.064, 0.679, 12.999], [3.239, 2.027, 1.813], [1.052, 12.591, 10.578], [6.125, 4.271, 3.083], [10.241, 4.202, 7.675], [11.322, 7.831, 7.437], [11.538, 6.909, 2.503], [3.748, 11.821, 2.257], [4.808, 4.927, 9.697], [1.583, 6.45, 11.15], [7.125, 3.279, 12.269], [10.911, 3.627, 4.215], [8.754, 12.266, 12.299], [0.354, 13.402, 2.255], [2.995, 5.627, 2.048], [1.38, 6.446, 3.634], [8.765, 0.216, 9.232], [0.965, 2.883, 10.089], [9.711, 13.998, 0.828], [9.19, 10.773, 7.182], [6.793, 9.352, 4.593], [11.485, 0.695, 3.753], [5.455, 13.283, 2.858], [10.728, 3.446, 9.898], [7.651, 14.109, 11.306], [12.155, 0.032, 8.46], [13.35, 7.713, 8.629], [10.443, 2.921, 13.148], [4.263, 0.705, 9.508], [5.151, 0.33, 13.318], [3.572, 9.652, 5.556], [12.299, 5.09, 1.285], [1.673, 5.129, 7.572], [1.865, 12.18, 3.619], [4.472, 10.427, 9.239], [8.217, 7.291, 7.165], [4.525, 5.232, 13.322], [0.772, 3.925, 13.604]]}}, "structure_relaxed_by_dft": {"cubic_cell_side_angstrom": 14.139, "positions_angstrom": {"As": [[4.802, 7.83, 4.584], [6.913, 5.263, 6.682], [5.417, 0.847, 1.337], [3.717, 3.451, 3.11], [13.73, 4.26, 8.56], [6.67, 5.338, 13.759], [2.157, 0.358, 11.617], [9.806, 6.333, 8.723], [3.068, 1.931, 7.977], [10.767, 5.5, 13.854], [11.04, 13.337, 12.86], [6.046, 10.317, 0.695], [0.201, 6.162, 13.064], [2.806, 8.966, 7.881], [13.496, 2.714, 12.02], [9.717, 11.257, 9.56], [5.688, 8.172, 12.142], [6.429, 1.215, 7.393], [11.115, 0.916, 9.897], [2.671, 12.548, 8.555], [4.492, 3.527, 11.722], [10.69, 11.172, 3.276], [13.585, 0.35, 4.394], [8.116, 8.369, 2.922], [13.113, 4.001, 4.975], [10.168, 13.377, 5.718]], "Se": [[5.354, 8.097, 0.977], [1.981, 14.132, 6.931], [1.382, 8.664, 11.028], [13.19, 2.552, 6.91], [11.782, 11.085, 13.452], [12.061, 11.904, 9.382], [2.612, 8.986, 13.055], [0.084, 2.505, 3.442], [11.903, 11.727, 5.347], [11.736, 2.072, 0.78], [10.044, 9.05, 4.278], [1.221, 10.79, 7.672], [4.724, 2.378, 6.225], [4.775, 6.372, 6.605], [8.777, 12.455, 3.935], [12.231, 5.872, 11.924], [3.215, 12.783, 12.936], [6.394, 10.432, 12.41], [8.138, 2.069, 5.745], [13.97, 8.971, 1.54], [1.224, 10.321, 0.221], [6.846, 4.201, 8.923], [10.155, 9.593, 12.678], [10.16, 5.959, 4.28], [6.03, 13.121, 6.406], [7.682, 6.841, 12.096], [8.435, 10.171, 1.329], [5.706, 8.281, 9.678], [10.706, 9.158, 10.396], [6.797, 11.535, 7.911], [0.504, 7.066, 6.669], [7.27, 2.049, 3.556], [1.33, 8.539, 3.36], [0.105, 0.623, 12.97], [3.437, 2.148, 1.074], [1.072, 12.79, 10.357], [6.115, 4.069, 3.023], [10.029, 4.097, 7.721], [11.224, 7.761, 7.366], [11.529, 7.115, 2.616], [3.542, 11.802, 2.456], [4.744, 4.924, 9.682], [1.417, 6.306, 10.958], [6.758, 3.238, 12.47], [10.817, 3.726, 4.156], [8.718, 12.734, 12.481], [0.012, 13.208, 2.41], [2.902, 5.419, 1.976], [1.343, 6.224, 3.634], [8.973, 0.158, 9.124], [0.864, 2.858, 10.071], [10.801, 14.106, 1.018], [9.011, 10.807, 7.305], [6.66, 9.338, 4.608], [11.242, 0.861, 4.189], [5.009, 13.488, 3.191], [10.904, 3.326, 9.799], [8.04, 0.478, 11.277], [12.322, 13.928, 8.126], [13.311, 7.987, 8.395], [10.059, 3.175, 13.593], [4.491, 0.883, 9.562], [5.277, 13.736, 13.439], [3.532, 9.608, 5.661], [12.468, 5.316, 1.395], [1.618, 5.128, 7.513], [1.563, 11.931, 3.684], [4.355, 10.167, 9.416], [8.117, 7.29, 7.31], [4.326, 5.534, 13.152], [0.759, 3.871, 13.584]]}}, "run_times": ["melt and quench on a learned NEP in LAMMPS, and an anneal on PET-MAD-S 1.6, 6 runs (97 to 103 atoms): 1,077 to 1,174 s each on 4 vCPUs (AMD EPYC).", "r²SCAN+rVV10 relaxation in VASP, 6 runs (97 to 103 atoms): 555 to 2,045 s each on 16 vCPUs (AMD EPYC).", "r²SCAN response to a field in VASP, 2 runs (97 atoms): 2,065 to 2,192 s each on 16 vCPUs (AMD EPYC).", "r²SCAN+rVV10 force constants in VASP, 2 runs (97 atoms): 544 to 686 s each on 16 vCPUs (AMD EPYC).", "r²SCAN+rVV10 elastic constants in VASP, 6 runs (97 to 103 atoms): 584 to 1,837 s each on 16 vCPUs (AMD EPYC, Intel Xeon).", "HSE06 levels in VASP, 4 runs (97 to 103 atoms): 159 to 267 s each on 16 vCPUs (AMD EPYC).", "r²SCAN optical spectrum in VASP, 4 runs (97 to 103 atoms): 513 to 1,028 s each on 16 vCPUs (AMD EPYC).", "r²SCAN response to a field in VASP, with no result, 2 runs: 96 to 119 s each on 16 vCPUs (AMD EPYC)."]}